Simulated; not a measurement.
{"formula": "EuMn(CO3)2", "space_group": "R-3", "property": "refractive index and optical absorption", "method": {"name": "r²SCAN+U by independent particles, moved to HSE06's gap, without excitons, local fields, phonons or spin–orbit coupling", "program": "dft", "known_error": "We have no test on magnets, and in our tests on 54 other crystals with direct gaps over 1.2 eV, it missed the refractive index measured below the gap by 3% on average."}, "notes": ["The onsets share the error of HSE06's gap. In our tests on three rock-salt chalcogenides of divalent europium, HSE06's gap was 1 to 1.5 eV narrower than the measured one, and we have no test on its other compounds.", "Coordinates of k are in the reciprocal axes of the conventional cell.", "The remaining notes are on the crystal's structure and ground state.", "r²SCAN can make the volume of a compound of divalent Eu 5% too small.", "r²SCAN puts europium's filled 4f states too high, so the real gap may be much wider than r²SCAN's.", "r²SCAN+U can choose the wrong magnetic order, or give one to a crystal that really has none."], "caution": "Some of these results are doubtful; see the notes after them.", "structure": {"cell": {"a": 4.988, "c": 16.859}, "sites": [["Eu", "3a", 0, 0, 0], ["Mn", "3b", 0, 0, 0.5], ["C", "6c", 0, 0, 0.2424], ["O", "18f", 0.044, 0.2772, 0.2437]], "relaxed_in": "r²SCAN+U (U = 1.7 eV on Mn)", "starting_structure": "a calculated one from the Open Quantum Materials Database"}, "values": {"refractive_index_at_long_wavelengths": 1.74, "electronic_permittivity": 3.02, "refractive_index_at_589_nm": 1.78, "refractive_index_at_589_nm_by_polarisation": {"across c": 1.84, "along c": 1.67}, "birefringence_at_long_wavelengths": 0.157, "birefringence_at_589_nm": 0.165, "abbe_number": 17, "onset_of_direct_absorption_at_1_per_μm_eV": 3.19, "onset_above_band_gap_eV": 0.14, "onset_of_direct_absorption_at_10_per_μm_eV": 3.3, "direct_absorption_at_589_nm_per_μm": 0, "efficiency_of_an_ideal_solar_cell_0.5_μm_thick_by_direct_absorption_percent": 2.8}, "ground_state": {"method": "r²SCAN+U", "program": "dft", "energy_above_hull_meV_per_atom": 22, "magnetic_order": "ferrimagnetic", "kind_of_order_is_decided_in_this_method": false}, "notes_on_the_results": {"notes": ["Every transition is moved up by 2.00 eV, which makes the least direct gap 3.08 eV, as in HSE06. The band gap in HSE06 is 3.06 eV, and without phonons nothing is absorbed between the two.", "The transition across r²SCAN+U's least direct gap, at the zone-boundary point k = (0, 0, 1.5), is forbidden or nearly so: its Kane energy 2|p|²/m is under 0.01 eV. No transition at that point up to 3.0 eV higher has a mean Kane energy of 1 eV.", "The polarisations' onsets lie close together: their spread, from where one reaches 1 per μm to where all do, is 0.02 eV.", "Up to 10 eV, the mean ε₂, smoothed by 0.1 eV, has peaks of 1.5 at 3.4 eV, 0.94 at 4.0 eV, 0.95 at 5.1 eV and 1.1 at 7.6 eV.", "Sunlight (AM1.5G) offers 1.6 mA/cm² above the band gap of 3.06 eV, of which a film 500 nm thick on a mirror, with no reflection at its front, absorbs 1.1. With only the radiative loss of a perfect absorber with that gap, a film's efficiency would be 2.8%. That is as uncertain as the absorption near the edge.", "The shift exceeds the gap that it corrects, so the strength of the absorption near the edge is uncertain. Where that absorption is strong, the index is uncertain too, even at long wavelengths. In a magnet one shift for all transitions is crude, and those within an ion's own shell, which colour many such crystals, are missing. r²SCAN+U misplaces the f levels of Eu, so the transitions from or to them are unreliable.", "The remaining notes are on the crystal's structure and ground state.", "The magnetic order is undecided, since the lowest states are too close to rank with confidence."]}, "run_times": {"this_property": ["HSE06 single point with band energies (10 atoms, 81 k-points, bands at 4 k-points, spin-polarised): 27 s on 16 vCPUs (AMD EPYC).", "r²SCAN+U single point with independent-particle optics (10 atoms, 400 k-points, 84 bands, k·p interpolation between the k-points, spin-polarised): 29 s on 16 vCPUs (AMD EPYC).", "r²SCAN+U single point with independent-particle optics (10 atoms, 400 k-points, 1 k-point for the optics, 31 empty bands, spin-polarised): 28 s on 16 vCPUs (AMD EPYC).", "Together these used 22 vCPU-minutes."]}}